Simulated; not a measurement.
{"material": "amorphous SiO₂/largely crystalline HfO₂ with an oxide layer of 50% Al and 50% Ta", "family": "dipole layers between amorphous silica and largely crystalline hafnia", "design": {"dopant": "Ta", "codopant": "Al", "share": 50}, "added_cations_1e14_per_cm2": {"Al": 3.63, "Ta": 3.63}, "method": "Learned potentials made this structure. NEP89 quenched the two films, and PET-MAD relaxed them, and then, with every mass set to 25 u, melted the middle of the stack at 5000 K, held it at 3200 K for 4.5 ps, cooled it to 1400 K in 9 ps and then to 100 K, and relaxed it. r²SCAN at 500 eV (PAW, Γ point, dipole correction) then relaxed it for up to 12 steps, towards 0.12 eV/Å. Atoms tagged 0 stayed where the potentials put them, and those tagged 2 moved as one body. The undoped stacks' and crystalline oxides' values were calculated beforehand in the DFT code, with the same PAW files. A threshold shift is the vacuum step of a blank, which is the same stack with a layer of HfO₂, less this stack's.", "check_against_measurements": "This method missed its check: for six elements, differences between mean shifts were 0.32 V off, where 0.25 was allowed and predicting no change gives 0.44. That supports a large change's direction, and not its size. The other quantities are unchecked. Measured with Al alone, in other stacks: +40 mV for each 10¹⁴/cm² (Suarez-Segovia et al., IEEE Electron Device Letters), and +0.12 V for 0.56 nm of its oxide (Zheng et al., IEEE Transactions on Electron Devices, 2022).", "limits": "There is no silicon channel, gate metal or fixed charge, and the layer was put at the interface by hand. The potentials have no explicit long-range electrostatics. PET-MAD's energies favour large dipoles more than r²SCAN's do, so it probably exaggerates differences between layers. The slab's free faces can set its gap. The melt's height is fixed by an assumed volume for each oxide, which the added thickness mostly repeats.", "note": "This is one small glass. Its step scatters from glass to glass by 0.6 to 1.2 V, depending on the layer, so only the mean of many is a prediction. A state's shares are as the DFT code divides it among the atoms, and another division would give other shares.", "zero_of_the_shifts": "The blank only adds HfO₂ to HfO₂, which should shift nothing, yet its vacuum step lies 0.26 ± 0.05 V from that of the stack with no layer, for an unknown cause. So the zero of these shifts is unsure by about that much, and those from the blank were mostly more negative than the measured ones.", "threshold_shift_of_all_cells_V": {"mean": 0.101, "standard_error": 0.066, "cells": 125, "mean_from_the_stack_with_no_layer": 0.368}, "r2SCAN": {"vacuum_step_hafnia_less_silica_eV": -1.875, "slab_gap_eV": 4.07, "highest_filled_state_shares": {"Si": 0.0, "O": 0.96, "Hf": 0.04, "Al": 0.0, "Ta": 0.0}, "lowest_empty_state_shares": {"Si": 0.0, "O": 0.37, "Hf": 0.2, "Al": 0.01, "Ta": 0.42}, "threshold_shift_V": -0.058, "largest_force_left_eV_per_angstrom": 0.058, "dopants": {"Al": {"effective_coordination_number": 3.92, "oxygen_bond_angstrom": 1.762, "share_of_its_oxygens_on_Si": 0.27, "share_of_its_oxygens_on_Hf": 0.53}, "Ta": {"effective_coordination_number": 4.85, "oxygen_bond_angstrom": 1.94, "share_of_its_oxygens_on_Si": 0.29, "share_of_its_oxygens_on_Hf": 0.57}}, "Si_O_Si_bridges": 43, "oxygens_on_one_Si": 10, "O_O_bonds": 0}, "structure_from_the_learned_potentials": {"cell_angstrom": [10.5, 10.5, 29.0], "elements": "Si O O O O Si Si O O O Si O Si O O Si Si O Si Si O O O O O O O Si O O Si O O O O O O O Si O Si Si O O Si O Si O O O O Si O O O O Si O O O Si O O Si O O Si O O Si Si Si O Hf Hf O O O O O O O O Hf O Hf O O O O O Hf O Hf O Hf O O O O O Hf Hf O O Hf Hf O O O O O Hf Hf O O O O Hf Hf O O O O Hf Hf O O O O Hf Hf O O Hf Hf O Hf Hf O O O Hf O O O O Al O Al Ta Ta O O O Ta O O O O Al O Al O O O Ta O", "tags": "000001011011011100101010101100101100001101100101011011011110000110100100221222121111112221212121122121112212111222111122122112111222222112212211111111111111111111111111", "positions_angstrom": [[2.89, 8.423, 5.755], [7.888, 6.806, 6.103], [8.286, 2.009, 7.081], [9.665, 8.575, 5.607], [4.387, 8.602, 5.179], [2.563, 2.211, 14.716], [6.776, 9.222, 8.636], [4.182, 3.372, 9.749], [9.209, 9.003, 12.568], [8.072, 8.752, 7.772], [9.344, 0.092, 12.248], [9.779, 5.125, 10.638], [1.938, 3.24, 6.822], [7.285, 0.016, 9.454], [8.409, 6.48, 12.842], [8.607, 5.939, 9.886], [1.843, 8.073, 8.296], [3.144, 2.26, 6.342], [8.299, 7.833, 11.96], [1.388, 6.0, 6.296], [6.246, 2.146, 10.506], [4.971, 0.527, 5.589], [1.825, 9.312, 12.324], [1.742, 9.541, 5.397], [7.212, 5.482, 10.724], [8.966, 5.626, 8.291], [8.719, 7.508, 10.391], [7.346, 5.297, 12.399], [0.643, 9.047, 7.754], [0.4, 2.81, 6.517], [0.277, 1.464, 10.138], [2.182, 4.626, 6.059], [4.084, 8.012, 11.554], [8.217, 3.914, 12.504], [7.006, 9.18, 5.344], [5.868, 2.868, 6.034], [1.496, 6.551, 7.828], [10.315, 5.756, 5.999], [2.443, 8.113, 11.466], [6.016, 8.226, 9.673], [8.16, 8.385, 6.178], [6.711, 0.655, 10.837], [6.054, 5.401, 13.366], [10.125, 0.452, 6.127], [8.85, 5.644, 6.668], [1.886, 1.781, 10.251], [0.329, 9.528, 6.217], [2.057, 8.206, 9.88], [4.987, 1.571, 8.093], [10.015, 2.638, 10.961], [1.927, 6.7, 12.105], [9.874, 1.693, 7.099], [10.304, 0.153, 10.935], [5.416, 10.27, 11.261], [2.157, 7.042, 5.319], [4.635, 5.324, 16.331], [5.501, 8.645, 11.163], [2.258, 4.321, 10.959], [7.856, 0.665, 11.947], [5.635, 9.435, 7.509], [4.702, 1.822, 6.5], [6.578, 3.609, 8.395], [3.113, 8.473, 7.372], [9.67, 3.976, 11.771], [9.923, 0.91, 13.502], [1.97, 3.516, 8.406], [2.591, 3.196, 9.843], [10.328, 1.296, 8.583], [8.047, 4.34, 6.203], [5.508, 2.679, 9.184], [7.188, 3.207, 6.925], [5.518, 9.542, 5.896], [3.58, 2.016, 21.993], [0.08, 0.546, 23.386], [2.448, 5.194, 16.145], [7.076, 2.015, 21.998], [5.325, 4.503, 23.763], [5.331, 6.944, 23.814], [5.39, 8.692, 20.258], [5.332, 9.752, 23.759], [7.626, 0.151, 17.798], [2.554, 3.134, 13.404], [8.774, 8.585, 20.105], [3.655, 9.594, 19.552], [5.455, 7.547, 15.656], [7.134, 4.498, 19.688], [0.077, 4.544, 21.806], [0.074, 7.267, 22.001], [0.085, 9.795, 21.802], [6.952, 8.219, 18.174], [1.832, 9.75, 23.757], [0.107, 4.844, 19.659], [3.577, 4.544, 21.808], [3.288, 4.974, 19.841], [0.078, 2.018, 22.0], [7.263, 9.277, 16.408], [8.827, 5.832, 20.045], [3.578, 7.265, 22.003], [8.826, 4.503, 23.762], [1.921, 8.744, 20.144], [7.082, 7.263, 21.995], [1.843, 2.363, 18.192], [8.818, 7.201, 18.575], [5.169, 5.722, 19.426], [1.832, 1.691, 23.81], [3.581, 0.545, 23.384], [7.07, 9.795, 19.669], [8.824, 6.948, 23.821], [2.61, 4.474, 17.999], [3.194, 10.175, 17.276], [1.705, 5.993, 20.115], [3.584, 9.79, 21.803], [7.078, 5.797, 23.39], [8.826, 3.133, 22.288], [5.264, 3.358, 20.19], [10.481, 8.639, 18.034], [7.38, 5.666, 17.997], [0.564, 8.981, 15.145], [7.077, 0.548, 23.389], [8.828, 8.383, 22.286], [5.364, 0.511, 19.443], [1.826, 4.5, 23.762], [8.832, 9.756, 23.754], [1.975, 3.106, 15.978], [8.887, 2.01, 18.277], [1.827, 8.381, 22.286], [5.436, 10.09, 16.203], [10.428, 6.119, 17.974], [8.79, 3.326, 20.08], [5.326, 1.696, 23.816], [5.327, 3.135, 22.288], [5.331, 8.381, 22.287], [1.822, 6.942, 23.816], [7.079, 9.793, 21.805], [0.073, 5.796, 23.391], [5.605, 6.549, 17.711], [1.921, 3.332, 20.099], [1.829, 3.133, 22.286], [3.575, 5.795, 23.393], [6.718, 8.219, 12.144], [8.826, 1.696, 23.815], [7.079, 4.541, 21.807], [0.321, 9.963, 19.522], [0.678, 5.904, 15.421], [0.261, 0.884, 17.376], [3.278, 9.143, 14.589], [4.027, 1.677, 15.049], [4.318, 0.916, 16.553], [4.058, 2.141, 17.796], [1.746, 9.7, 14.0], [3.806, 8.64, 16.273], [0.22, 7.51, 16.32], [0.042, 3.293, 18.277], [9.0, 2.217, 16.095], [3.295, 5.558, 14.193], [10.003, 0.848, 15.478], [1.571, 0.885, 14.695], [2.386, 7.323, 16.534], [8.618, 10.139, 15.336], [6.964, 2.831, 18.366], [5.016, 5.936, 14.662], [4.244, 8.04, 18.158], [5.402, 2.172, 18.926], [8.791, 7.634, 16.365], [0.256, 4.416, 12.914], [9.14, 0.636, 19.709], [2.041, 4.898, 12.707], [1.983, 0.687, 19.377]]}, "structure_after_r2SCAN": {"cell_angstrom": [10.5, 10.5, 29.0], "elements": "Si O O O O Si Si O O O Si O Si O O Si Si O Si Si O O O O O O O Si O O Si O O O O O O O Si O Si Si O O Si O Si O O O O Si O O O O Si O O O Si O O Si O O Si O O Si Si Si O Hf Hf O O O O O O O O Hf O Hf O O O O O Hf O Hf O Hf O O O O O Hf Hf O O Hf Hf O O O O O Hf Hf O O O O Hf Hf O O O O Hf Hf O O O O Hf Hf O O Hf Hf O Hf Hf O O O Hf O O O O Al O Al Ta Ta O O O Ta O O O O Al O Al O O O Ta O", "tags": "000001011011011100101010101100101100001101100101011011011110000110100100221222121111112221212121122121112212111222111122122112111222222112212211111111111111111111111111", "positions_angstrom": [[2.89, 8.423, 5.755], [7.888, 6.806, 6.103], [8.286, 2.009, 7.081], [9.665, 8.575, 5.607], [4.387, 8.602, 5.179], [2.989, 1.851, 14.446], [6.776, 9.222, 8.636], [4.217, 3.375, 9.747], [9.324, 8.86, 12.504], [8.072, 8.752, 7.772], [9.52, -0.069, 12.138], [9.906, 4.962, 10.57], [1.938, 3.24, 6.822], [7.288, 0.018, 9.434], [8.55, 6.306, 12.806], [8.722, 5.824, 9.878], [1.843, 8.073, 8.296], [3.144, 2.26, 6.342], [8.416, 7.672, 11.941], [1.388, 6.0, 6.296], [6.253, 2.076, 10.529], [4.971, 0.527, 5.589], [2.081, 9.166, 12.19], [1.742, 9.541, 5.397], [7.344, 5.334, 10.683], [8.966, 5.626, 8.291], [8.847, 7.376, 10.387], [7.54, 5.082, 12.318], [0.643, 9.047, 7.754], [0.4, 2.81, 6.517], [0.417, 1.328, 10.082], [2.182, 4.626, 6.059], [4.247, 7.808, 11.415], [8.395, 3.711, 12.412], [7.006, 9.18, 5.344], [5.868, 2.868, 6.034], [1.496, 6.551, 7.828], [10.315, 5.756, 5.999], [2.621, 7.899, 11.39], [6.139, 8.169, 9.669], [8.16, 8.385, 6.178], [6.8, 0.607, 10.864], [6.267, 5.052, 13.263], [10.125, 0.452, 6.127], [8.85, 5.644, 6.668], [2.018, 1.669, 10.141], [0.329, 9.528, 6.217], [2.112, 8.05, 9.863], [4.987, 1.571, 8.093], [10.19, 2.458, 10.969], [2.146, 6.54, 12.175], [9.874, 1.693, 7.099], [10.461, -0.031, 10.815], [5.574, 10.15, 11.362], [2.157, 7.042, 5.319], [5.057, 4.903, 16.292], [5.644, 8.528, 11.172], [2.263, 4.205, 11.02], [8.044, 0.579, 11.881], [5.635, 9.435, 7.509], [4.702, 1.822, 6.5], [6.578, 3.609, 8.395], [3.113, 8.473, 7.372], [9.853, 3.817, 11.714], [10.205, 0.686, 13.388], [1.97, 3.516, 8.406], [2.626, 3.164, 9.834], [10.328, 1.296, 8.583], [8.047, 4.34, 6.203], [5.535, 2.653, 9.198], [7.188, 3.207, 6.925], [5.518, 9.542, 5.896], [4.311, 1.198, 21.769], [0.81, -0.273, 23.162], [2.912, 4.731, 16.127], [7.806, 1.197, 21.773], [6.055, 3.685, 23.538], [6.061, 6.126, 23.589], [6.126, 7.901, 20.029], [6.062, 8.934, 23.535], [8.22, -0.482, 17.622], [2.716, 2.883, 13.264], [9.458, 7.758, 19.853], [4.366, 8.935, 19.487], [5.997, 7.076, 15.518], [7.827, 3.776, 19.44], [0.807, 3.725, 21.581], [0.805, 6.449, 21.776], [0.816, 8.976, 21.577], [7.636, 7.595, 17.916], [2.563, 8.932, 23.532], [0.911, 4.128, 19.424], [4.308, 3.726, 21.583], [4.036, 4.132, 19.632], [0.808, 1.2, 21.775], [7.801, 8.715, 16.18], [9.589, 5.034, 19.708], [4.309, 6.446, 21.779], [9.556, 3.685, 23.537], [2.613, 7.982, 19.94], [7.813, 6.445, 21.77], [2.505, 1.6, 17.917], [9.509, 6.431, 18.265], [5.784, 5.085, 19.243], [2.563, 0.873, 23.585], [4.311, -0.273, 23.16], [7.799, 9.06, 19.456], [9.554, 6.129, 23.596], [3.145, 3.775, 17.867], [3.617, 9.874, 16.571], [2.49, 5.216, 19.978], [4.315, 8.971, 21.578], [7.809, 4.979, 23.166], [9.557, 2.315, 22.064], [5.956, 2.629, 19.942], [11.119, 7.956, 17.782], [7.934, 5.065, 17.802], [1.114, 8.575, 14.942], [7.808, -0.271, 23.164], [9.558, 7.565, 22.061], [6.042, -0.19, 19.294], [2.556, 3.681, 23.537], [9.562, 8.938, 23.529], [2.522, 2.588, 15.842], [9.571, 1.281, 18.141], [2.558, 7.562, 22.061], [6.02, 9.646, 15.889], [11.211, 5.418, 17.631], [9.432, 2.536, 19.884], [6.056, 0.878, 23.591], [6.058, 2.317, 22.064], [6.062, 7.563, 22.062], [2.552, 6.124, 23.591], [7.809, 8.975, 21.58], [0.804, 4.977, 23.167], [6.169, 6.075, 17.616], [2.663, 2.486, 19.889], [2.559, 2.315, 22.061], [4.306, 4.977, 23.168], [6.835, 8.033, 12.147], [9.556, 0.878, 23.591], [7.81, 3.723, 21.582], [1.03, 9.184, 19.319], [1.3, 5.466, 14.983], [0.871, 0.232, 17.175], [3.811, 8.478, 14.234], [4.502, 1.34, 14.608], [4.924, 0.521, 16.059], [4.785, 1.521, 17.505], [2.326, 9.312, 13.855], [4.325, 8.239, 15.996], [0.814, 7.035, 15.992], [0.737, 2.547, 18.141], [9.568, 1.659, 16.029], [3.682, 5.136, 14.183], [10.532, 0.343, 15.263], [2.041, 0.484, 14.441], [2.92, 6.884, 16.372], [9.187, 9.578, 15.176], [7.647, 2.156, 18.139], [5.364, 5.54, 14.614], [4.845, 7.7, 17.893], [6.104, 1.436, 18.659], [9.414, 7.018, 16.1], [0.364, 4.233, 12.91], [9.818, -0.18, 19.526], [2.158, 4.737, 12.825], [2.729, -0.131, 19.084]]}, "run_times": ["melt and quench of 2 cells with the learned potential PET-MAD, 64 runs (168 atoms): 2,241 to 5,120 s each on 4 vCPUs (AMD EPYC, Intel Xeon).", "r²SCAN relaxation, 128 runs (168 atoms): 85 to 1,260 s each on 16 vCPUs (AMD EPYC, Intel Xeon).", "HSE06 single point, 3 runs (168 atoms): 426 to 1,190 s each on 16 vCPUs (AMD EPYC, Intel Xeon)."]}